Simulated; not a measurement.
{"step": "CH3CH2I* → C2H5* + I*", "covered_by": "CH2CHCHCH2*, 2 in the cell, or 2.0 a nm²", "face": "Ru(0001)", "about": "Part of a network of reactions for the thermal atomic layer deposition of Ru on itself. The slab was cut from the crystal at rev-vdW-DF2's lattice (a = 2.711, c = 4.276 Å), and is 6.4 Å thick, with its lowest 50% of atoms held. In rev-vdW-DF2's tests of this slab with Cl, CO and an adatom, a finer k-mesh than the energies' moved an energy of adsorption by up to 0.01 eV (0.5%), a wider cell (where the site was the same) by 0.01 eV (0.6%), and more held layers by 0.07 eV (3.3%), where the percentages are of those energies' mean size.", "method": "Plane-wave PAW DFT in our DFT code. rev-vdW-DF2 made the structures and vibrations, from starts that learned potentials proposed, and r²SCAN+rVV10, optB88-vdW and RPBE are single points on those structures. optB88-vdW is close kin to rev-vdW-DF2, so their agreement shows little. RPBE has no dispersion, so it binds large fragments too weakly, to the slab and to each other. A star marks what is adsorbed. Energies are electronic, with no zero-point energy unless they say so. PET-MAD ran with D3 dispersion. The slab is Ru64, with its lowest 32 atoms held, in a cell of 1.02 nm² by 25 Å, with a dipole correction. Its k-mesh is 2×2 shifted for structures and 3×3 shifted for energies, which are extrapolated from a Gaussian smearing of 0.2 eV. Each energy had a search for lower electronic states. rev-vdW-DF2's also tested for a magnet, and the other methods have spin only where it found one. In a bond or a structure the slab's atoms are marked (s) and the layer's (l), and z is from the slab's highest atom under the layer alone. Atoms count as bonded within 1.22 times the sum of their covalent radii plus 0.1 Å, and hollows of different stacking aren't told apart. Wavenumbers are with the slab held still, so by the reduced mass the stretch of a bond to one of its atoms is too low, by up to about half where that atom is much the lighter. The layer is held still too, so the stretch of a heavy atom's bond to one of its light atoms can be several times too low. The layer's copies are spectators, and whatever the equation names is added to them. Every structure has that same count, which stay whole on the slab but are arranged anew, and its energy is taken against the layer alone, as its own search arranged it, which needn't be the lowest way. What is added can squeeze the spectators into the rest of a small cell, which can cost more than on a wide face at this coverage. Only a metal atom that is added, bare or in a complex, may bond to spectators, and not if one of its ligands is their like. Any other bond to one counts as another species, and so as another step. Whether such a layer would form, or last at a process's temperature, isn't tested here. Each reactant and product is at its lowest found, in a cell of its own with the whole layer.", "the_layer_alone_in_rev-vdW-DF2": {"copies_by_their_bonds": {"C to 1 Ru (×2); C to 2 Ru; C to 3 Ru": 2}}, "search": "The learned potential PET-MAD began 18 scans and 40 guesses with the bonds half made, tried tops in 112 further arrangements of the spectators, and refined the lowest. DFT tried 3 of its lowest paths, and a lower one may exist. Moves between sites, of the spectators too, are taken to be faster than the step.", "known_errors": ["Against 15 barriers of small molecules on Ru, Rh, Ir and NiAl, derived from measurements (three are those of functionals that match molecular beams, one of them RPBE), the mean absolute error was 0.41 eV (46% of the mean size) in rev-vdW-DF2, 0.50 (55%) in r²SCAN+rVV10, 0.35 (39%) in optB88-vdW and 0.16 (18%) in RPBE. On average rev-vdW-DF2 put the 7 from the gas 0.56 eV (77%) too low, the 5 splittings on the surface 0.29 eV (31%) too low and the 3 recombinations 0.28 eV (22%) too high. In rev-vdW-DF2, 29 differences between them of over 0.2 eV (0.87 on average) were 58% off, and 86% had the right sign. So rev-vdW-DF2 missed our pass mark (0.2 eV and 25%, with differences under 50% off and 85% right in sign). RPBE met it. Trends between faces are barely tested. No measured case had a halogen, a precursor or a large ligand, or was on Mo or a silicide.", "That check is of clean faces. Among spectators only two values were checked, water's binding among O on Ru and CO's barrier to burning among O on Rh (with 0.44 of a layer, against the measured 0.5), and the mean absolute error was 0.18 eV (20% of the mean size) in rev-vdW-DF2, 0.33 (37%) in r²SCAN+rVV10, 0.18 (21%) in optB88-vdW and 0.27 (30%) in RPBE. These are too few for a pass.", "A lower arrangement may exist. A fragment that is no step's reactant has seldom had such a start.", "Of 161 random states and tops on covered faces, a search twice as long from another seed found one lower by over 0.1 eV for 29 (18%), by 1.12 eV at most, and only a higher one for 25. It found one for 1 of the 2 that had none.", "In 14 random cases with no spin in the narrower cells, VASP's r²SCAN+rVV10 gave the saddles' heights over their two ends within 0.008 eV of this program's on average (1.0% of their mean size), and 0.04 eV at worst."], "outcome": "The top is a saddle that was converged on DFT's forces, with a negative curvature along its mode. DFT relaxations from its two sides gave the structures before and after it. Those could stop at 0.05 eV/Å, so either may be a shelf and no true minimum.", "top_above_the_reactants_eV": {"covered": {"rev-vdW-DF2": 0.21, "r²SCAN+rVV10": -0.02, "optB88-vdW": 0.23, "RPBE": 0.2, "range": "0.25 eV, 152% of their mean size (0.25 eV without RPBE)"}, "clean": {"rev-vdW-DF2": 0.1, "r²SCAN+rVV10": 0.13, "optB88-vdW": 0.11, "RPBE": 0.16}}, "top_above_the_free_molecule_eV": {"covered": {"rev-vdW-DF2": -1.02, "r²SCAN+rVV10": -1.36, "optB88-vdW": -1.08, "RPBE": 0.08, "range": "1.44 eV, 163% of their mean size (0.34 eV without RPBE)", "signs": "differ, but only by RPBE's"}, "clean": {"rev-vdW-DF2": -1.33, "r²SCAN+rVV10": -1.51, "optB88-vdW": -1.28, "RPBE": -0.28}}, "top_above_the_products_eV": {"covered": {"rev-vdW-DF2": 1.87, "r²SCAN+rVV10": 1.9, "optB88-vdW": 1.82, "RPBE": 1.52, "range": "0.38 eV, 21% of their mean size (0.08 eV without RPBE)"}, "clean": {"rev-vdW-DF2": 1.74, "r²SCAN+rVV10": 1.97, "optB88-vdW": 1.63, "RPBE": 1.49}}, "reaction_energy_eV": {"covered": {"rev-vdW-DF2": -1.66, "r²SCAN+rVV10": -1.92, "optB88-vdW": -1.59, "RPBE": -1.32, "range": "0.60 eV, 37% of their mean size (0.33 eV without RPBE)", "signs": "agree"}, "clean": {"rev-vdW-DF2": -1.63, "r²SCAN+rVV10": -1.84, "optB88-vdW": -1.51, "RPBE": -1.32}}, "rates": {"about": "By transition-state theory, at kT/h over the highest in free energy of the top and the two sides, with no tunnelling, diffusion or count of equivalent paths. Where two fragments meet, a constant is per site, and is to be multiplied by both coverages. The adsorbate's atoms vibrate harmonically on a rigid slab, with imaginary modes and those under 50 cm⁻¹ raised to that, which understates the entropy of what is loosely bound. They leave out the layer's own vibrations and the entropy of its arrangements.", "°C": [200, 300, 400], "forward": {"rev-vdW-DF2_zero_point_change_to_the_top_eV": -0.07, "rev-vdW-DF2_prefactor_over_the_top_at_300_°C_per_s": "1.9e+13", "log10_rate_constant_per_s": {"rev-vdW-DF2": [11.7, 12.0, 12.3], "r²SCAN+rVV10": [13.0, 13.1, 13.1], "optB88-vdW": [11.5, 11.9, 12.1], "RPBE": [11.8, 12.1, 12.4], "range": [1.5, 1.2, 1.0], "range_without_RPBE": [1.5, 1.2, 1.0]}}, "backward": {"rev-vdW-DF2_zero_point_change_to_the_top_eV": -0.03, "rev-vdW-DF2_prefactor_over_the_top_at_300_°C_per_s": "9.4e+13", "log10_rate_constant_per_s": {"rev-vdW-DF2": [-5.8, -2.3, 0.2], "r²SCAN+rVV10": [-7.2, -3.5, -0.8], "optB88-vdW": [-5.2, -1.8, 0.6], "RPBE": [-2.1, 0.8, 2.8], "range": [5.1, 4.3, 3.6], "range_without_RPBE": [2.0, 1.7, 1.4]}}, "from_the_gas": {"about": "Of an ideal gas that is trapped at every collision, and then either leaves or takes this step, on 15 sites a nm². It assumes a free way to where the path begins, which may be a ready hole in the layer, so the real chance may be orders of magnitude lower.", "collisions_per_site_and_s_at_10_Pa": [6500.0, 5900.0, 5400.0], "log10_chance_per_collision_if_the_way_in_is_free": {"rev-vdW-DF2": [0.0, 0.0, 0.0], "r²SCAN+rVV10": [0.0, 0.0, 0.0], "optB88-vdW": [0.0, 0.0, 0.0], "RPBE": [-3.6, -3.4, -3.2], "range": [3.6, 3.4, 3.2], "range_without_RPBE": [0.0, 0.0, 0.0]}}}, "in_rev-vdW-DF2": {"apart": {"CH3CH2I*": "I to 3 Ru", "C2H5*": "C to 3 Ru; H to 1 Ru (×2)", "I*": "I to 3 Ru"}, "along_the_path": {"before": {"eV_against_the_top_on_the_structures_mesh": -0.13, "parting_C5–I8_Å": 2.35, "bonded": "I to 3 Ru"}, "top": {"eV_against_the_top_on_the_structures_mesh": 0.0, "parting_C5–I8_Å": 2.87, "bonded": "I to 3 Ru"}, "after": {"eV_against_the_top_on_the_structures_mesh": -0.01, "parting_C5–I8_Å": 3.26, "bonded": "I to 3 Ru"}}, "at_the_top": {"bonds_to_the_slab_Å": {"I8–Ru(s)": [2.75, 2.75, 2.81]}, "own_bonds_Å": {"C1–H2": 1.11, "C1–H3": 1.1, "C1–H4": 1.11, "C1–C5": 1.48, "C5–H6": 1.09, "C5–H7": 1.09}, "bader_charge_e": -0.17, "bader_charges_e": {"C1": 0.02, "H2": 0.01, "H3": 0.0, "H4": 0.01, "C5": -0.1, "H6": 0.02, "H7": 0.02, "I8": -0.15}, "work_function_eV": {"the_layer_alone": 3.98, "with_it": 3.75}, "moment_of_the_cell_μB": 0.74, "wavenumbers_cm-1": "98i 54 61 62 67 79 118 164 215 424 673 786 956 1050 1162 1338 1396 1408 1418 2829 2859 2987 3013 3117", "to_the_nearest_spectators_Å": ["I8–H(l) 3.39", "I8–H(l) 3.41"], "structure_Å": "C1 0.00 0.00 3.74; H2 -0.46 -0.09 2.74; H3 -0.55 -0.64 4.45; H4 -0.17 1.05 4.05; C5 1.44 -0.32 3.68; H6 2.05 0.14 2.90; H7 1.97 -0.67 4.57; I8 1.52 -2.79 2.22; Ru(s) 0.17 -2.06 -0.05; Ru(s) 1.53 -4.41 -0.06; Ru(s) 2.89 -2.06 -0.05; H(l) 2.68 -5.95 2.63; H(l) -1.87 -2.70 2.61"}}, "doubts": ["The barrier to getting through the layer from the gas has no estimate here, and may be what limits this step.", "Some of these results are doubtful; see the notes after them."], "notes_on_the_results": {"doubts": ["In rev-vdW-DF2 the minimum just after the top is shallow, and lies about 1.86 eV above the products' own states. The way on from there wasn't followed, so the barrier may be too low.", "Past the top one product has yet to bond to the surface. DFT didn't follow the rest of the way, so the barrier may be too low."]}, "run_times": ["a search for a fragment's layers with the learned potential PET-MAD (124 atoms): 1,649 s on 16 vCPUs (AMD EPYC).", "anneals by molecular dynamics, and relaxations with a learned potential, and not DFT (84 atoms): 85 s on one shared H100.", "relaxations with a learned potential, and not DFT (84 atoms): 1 s on one shared H100.", "rev-vdW-DF2 relaxation of a slab in our DFT code, 4 runs (84 atoms): 66 to 121 s each on 16 vCPUs (AMD EPYC).", "rev-vdW-DF2 single point on a slab in our DFT code, with a search for lower electronic states, 4 runs (84 to 92 atoms): 29 to 471 s each on 16 vCPUs (AMD EPYC).", "a search for a fragment's poses with the learned potential PET-MAD (72 atoms): 176 s on 16 vCPUs (AMD EPYC).", "a search for a step's saddles with the learned potential PET-MAD, 2 runs (72 to 92 atoms): 966 to 1,967 s each on 16 vCPUs (AMD EPYC).", "a search for a fragment's poses among spectators with the learned potential PET-MAD (92 atoms): 429 s on 16 vCPUs (Intel Xeon).", "rev-vdW-DF2 search for a saddle and its ends in our DFT code, with the learned potential PET-MAD choosing the steps, 2 runs (92 atoms): 1,134 to 1,450 s each on 16 vCPUs (AMD EPYC).", "r²SCAN+rVV10 single point on a slab in our DFT code, with a search for lower electronic states, 3 runs (84 to 92 atoms): 136 to 2,579 s each on 16 vCPUs (AMD EPYC, Intel Xeon).", "optB88-vdW single point on a slab in our DFT code, with a search for lower electronic states, 3 runs (84 to 92 atoms): 49 to 890 s each on 16 vCPUs (AMD EPYC, Intel Xeon).", "RPBE single point on a slab in our DFT code, with a search for lower electronic states, 3 runs (84 to 92 atoms): 37 to 304 s each on 16 vCPUs (AMD EPYC, Intel Xeon).", "rev-vdW-DF2 force constants of an adsorbate by finite differences in our DFT code, 4 runs (92 atoms): 563 to 926 s each on 16 vCPUs (AMD EPYC, Intel Xeon)."]}